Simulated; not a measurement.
{"formula": "TlMgF3", "space_group": "Pm-3m", "property": "refractive index and optical absorption", "method": {"name": "r²SCAN by independent particles, moved to HSE06's gap, without excitons, local fields, phonons or spin–orbit coupling", "program": "our DFT code", "known_error": "In our tests on 54 crystals with direct gaps over 1.2 eV, it missed the refractive index measured below the gap by 3% on average, while Abbe numbers were about a quarter too high, and absorption near the edge was often only half the measured."}, "notes": ["The onsets share the error of HSE06's gap. In our tests on ten halides of Tl or Pb, HSE06 without spin–orbit coupling missed the measured gap by 0.3 eV on average, either way.", "In our tests on five halides of Tl or Pb, HSE06's gap with the coupling was 0.4 to 1.0 eV narrower than the measured one.", "The remaining notes are on the crystal's structure and ground state.", "Without spin–orbit coupling, the gap in r²SCAN of a halide of Tl or Pb is typically about 10% too narrow.", "With spin–orbit coupling a gap in r²SCAN is usually too narrow, so it needn't be nearer the real one than the gap without."], "caution": "Some of these results are doubtful; see the notes after them.", "values": {"refractive_index_at_long_wavelengths": 1.77, "electronic_permittivity": 3.14, "refractive_index_at_589_nm": 1.8, "abbe_number": 34, "onset_of_direct_absorption_at_1_per_μm_eV": 5.37, "onset_above_band_gap_eV": 0.13, "onset_of_direct_absorption_at_10_per_μm_eV": 5.48, "direct_absorption_at_589_nm_per_μm": 0, "efficiency_of_an_ideal_solar_cell_0.5_μm_thick_by_direct_absorption_percent": 0.0}, "structure": {"cell": {"a": 4.08}, "sites": [["Tl", "1a", 0, 0, 0], ["Mg", "1b", 0.5, 0.5, 0.5], ["F", "3c", 0, 0.5, 0.5]], "relaxed_in": "r²SCAN", "starting_structure": "a calculated one from the Materials Project"}, "ground_state": {"method": "r²SCAN", "program": "our DFT code", "energy_above_hull_meV_per_atom": 0, "magnetic_order": "none"}, "repeats": [{"of": "an absorption spectrum", "report": ["Optical spectrum by independent particles, in VASP with r²SCAN, on the structure that r²SCAN relaxed in our DFT code, without excitons, local fields, phonons or spin–orbit coupling. It takes from our DFT code what the highest bands add to ε₁. VASP's own direct gap at our DFT code's k-point is 4.71 eV, against 4.70 in our DFT code. VASP's spectrum is moved to the first run's gaps in HSE06, which weren't repeated here.", "It gives: Kane energy of the transition across the least direct gap, 5.03 eV; photon energy at which absorption reaches 1 per μm, 5.37 eV; height of the onset of absorption above the band gap, 0.13 eV; absorption coefficient at 589 nm, 0.00 per μm; spread of the onset of absorption between polarisations, 0.00 eV; refractive index at 589 nm, 1.81; birefringence at 589 nm, 0.000; electronic permittivity by independent particles, 3.15; Abbe number, 34.3; long-wave birefringence by independent particles, 0.000; limiting solar efficiency of a film 500 nm thick, 0.0%."]}], "notes_on_the_results": {"notes": ["Every transition is moved up by 0.67 eV, which makes the least direct gap 5.37 eV, as in HSE06. The band gap in HSE06 is 5.24 eV, and without phonons nothing is absorbed between the two.", "The transition across r²SCAN's least direct gap, at X, is allowed: its Kane energy 2|p|²/m is 5.04 eV, as a mean over polarisations.", "Up to 12 eV, the mean ε₂, smoothed by 0.1 eV, has peaks of 4.1 at 7.0 eV, 3.3 at 8.1 eV and 7.9 at 9.2 eV.", "Spin–orbit coupling, which is left out, narrows the least direct gap by 0.21 eV, and may move the onsets by as much."]}, "run_times": {"this_property": ["Our DFT code, HSE06 single point with band energies (5 atoms, 5×5×5 k-mesh, bands at 3 k-points): 7 s on 16 vCPUs (AMD EPYC).", "Our DFT code, r²SCAN single point with independent-particle optics (5 atoms, 256 k-points, 38 bands, k·p interpolation between the k-points): 10 s on 4 vCPUs (Intel Xeon).", "Our DFT code, r²SCAN single point with independent-particle optics (5 atoms, 256 k-points, 1 k-point for the optics, 11 empty bands): 4 s on 4 vCPUs (Intel Xeon).", "Together these used 2.8 vCPU-minutes."]}}